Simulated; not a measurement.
{"step": "SiCl4* → SiCl3* + Cl*", "covered_by": "Cl*, 12 in the cell, or 7.6 a nm²", "face": "MnP-type RhSi(011)", "about": "Part of a network of reactions for the thermal atomic layer deposition of RhSi on itself. The slab was cut from the crystal at rev-vdW-DF2's lattice (a = 5.570, b = 3.107, c = 6.393 Å), and is 7.0 Å thick, with its lowest 50% of atoms held and Si outermost. In rev-vdW-DF2 it had the lowest surface energy of 38 endings of 9 low-index faces that aren't polar, each in its smallest cell, at chemical potentials midway between those of the film's equilibria with its two neighbouring solids. In rev-vdW-DF2's tests of this slab with Cl, CO and an adatom, a finer k-mesh than the energies' moved an energy of adsorption by up to 0.02 eV (1.2%), and more held layers by 0.05 eV (3.8%), where the percentages are of those energies' mean size. The film is taken to be this form of the crystal, though it may grow in another, or be amorphous.", "method": "Plane-wave PAW DFT in our DFT code. rev-vdW-DF2 made the structures and vibrations, from starts that learned potentials proposed, and r²SCAN+rVV10, optB88-vdW and RPBE are single points on those structures. optB88-vdW is close kin to rev-vdW-DF2, so their agreement shows little. RPBE has no dispersion, so it binds large fragments too weakly, to the slab and to each other. A star marks what is adsorbed. Energies are electronic, with no zero-point energy unless they say so. PET-MAD ran with D3 dispersion. The slab is Rh48Si48, with its lowest 48 atoms held, in a cell of 1.58 nm² by 27.5 Å, with a dipole correction. Its k-mesh is 2×2 shifted for structures and 2×2 shifted for energies, which are extrapolated from a Gaussian smearing of 0.2 eV. Each energy had a search for lower electronic states. rev-vdW-DF2's also tested for a magnet, and the other methods have spin only where it found one. In a bond or a structure the slab's atoms are marked (s) and the layer's (l), and z is from the slab's highest atom under the layer alone. Atoms count as bonded within 1.22 times the sum of their covalent radii plus 0.1 Å, and hollows of different stacking aren't told apart. Wavenumbers are with the slab held still, so by the reduced mass the stretch of a bond to one of its atoms is too low, by up to about half where that atom is much the lighter. The layer is held still too, so the stretch of a heavy atom's bond to one of its light atoms can be several times too low. The layer's copies are spectators, and whatever the equation names is added to them. Every structure has that same count, which stay whole on the slab but are arranged anew, and its energy is taken against the layer alone, as its own search arranged it, which needn't be the lowest way. What is added can squeeze the spectators into the rest of a small cell, which can cost more than on a wide face at this coverage. Only a metal atom that is added, bare or in a complex, may bond to spectators, and not if one of its ligands is their like. Any other bond to one counts as another species, and so as another step. Whether such a layer would form, or last at a process's temperature, isn't tested here. Each reactant and product is at its lowest found, in a cell of its own with the whole layer. But SiCl4* was sought by landing the free molecule, so a lower form may lie behind a barrier. A path may pass through such a form, and the values still count from the given one.", "the_layer_alone_in_rev-vdW-DF2": {"copies_by_their_bonds": {"Cl to 1 Si": 8, "Cl to 2 Rh": 4}}, "search": "The learned potential PET-MAD began 36 scans and 80 guesses with the bonds half made, tried tops in 64 further arrangements of the spectators, and refined the lowest.", "known_errors": ["Against 15 barriers of small molecules on Ru, Rh, Ir and NiAl, derived from measurements (three are those of functionals that match molecular beams, one of them RPBE), the mean absolute error was 0.41 eV (46% of the mean size) in rev-vdW-DF2, 0.50 (55%) in r²SCAN+rVV10, 0.35 (39%) in optB88-vdW and 0.16 (18%) in RPBE. On average rev-vdW-DF2 put the 7 from the gas 0.56 eV (77%) too low, the 5 splittings on the surface 0.29 eV (31%) too low and the 3 recombinations 0.28 eV (22%) too high. In rev-vdW-DF2, 29 differences between them of over 0.2 eV (0.87 on average) were 58% off, and 86% had the right sign. So rev-vdW-DF2 missed our pass mark (0.2 eV and 25%, with differences under 50% off and 85% right in sign). RPBE met it. Trends between faces are barely tested. No measured case had a halogen, a precursor or a large ligand, or was on Mo or a silicide.", "That check is of clean faces. Among spectators only two values were checked, water's binding among O on Ru and CO's barrier to burning among O on Rh (with 0.44 of a layer, against the measured 0.5), and the mean absolute error was 0.18 eV (20% of the mean size) in rev-vdW-DF2, 0.33 (37%) in r²SCAN+rVV10, 0.18 (21%) in optB88-vdW and 0.27 (30%) in RPBE. These are too few for a pass.", "A lower arrangement may exist. A fragment that is no step's reactant has seldom had such a start.", "Of 161 random states and tops on covered faces, a search twice as long from another seed found one lower by over 0.1 eV for 29 (18%), by 1.12 eV at most, and only a higher one for 25. It found one for 1 of the 2 that had none.", "In 14 random cases with no spin in the narrower cells, VASP's r²SCAN+rVV10 gave the saddles' heights over their two ends within 0.008 eV of this program's on average (1.0% of their mean size), and 0.04 eV at worst."], "outcome": "Its barrier is unknown, which doesn't show that the step is slow. The search with the potential found no path from these reactants to these products. That may mean that the layer leaves it no room or reacts with it, or only that the search failed.", "run_times": ["a search for a fragment's layers with the learned potential PET-MAD (116 atoms): 2,883 s on 16 vCPUs (AMD EPYC).", "anneals by molecular dynamics, and relaxations with a learned potential, and not DFT (108 atoms): 26 s on one shared H100.", "relaxations with a learned potential, and not DFT (108 atoms): 1 s on one shared H100.", "rev-vdW-DF2 relaxation of a slab in our DFT code, 4 runs (108 atoms): 94 to 136 s each on 16 vCPUs (AMD EPYC, Intel Xeon).", "rev-vdW-DF2 single point on a slab in our DFT code, with a search for lower electronic states (108 atoms): 296 s on 16 vCPUs (AMD EPYC).", "a search for a fragment's poses with the learned potential PET-MAD (101 atoms): 840 s on 16 vCPUs (AMD EPYC).", "a search for a step's saddles with the learned potential PET-MAD, 2 runs (101 to 113 atoms): 2,468 to 4,796 s each on 16 vCPUs (AMD EPYC).", "a search for a fragment's poses among spectators with the learned potential PET-MAD (113 atoms): 362 s on 16 vCPUs (AMD EPYC)."]}